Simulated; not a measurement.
{"formula": "SnB4S7", "space_group": "Pmn2_1", "property": "spontaneous polarisation and its reversal", "method": {"name": "r²SCAN, by the Berry phase along a path from a relaxed non-polar structure, at 0 K", "program": "The DFT code, with our own scripts for that structure, the path, the branch and the barrier", "known_error": "No measurement tests this route's polarisation, but those of 22 ferroelectric phases were typically 28% from the measured ones in our tests."}, "notes": ["The polarisation by this route is the change from the reference, a non-polar structure halfway to the reversed crystal, on the one branch that the Berry phase follows over 11 points of a path from there to the crystal, which are interpolated and not relaxed. It is the charge that this route carries, and one that moves other atoms, or turns whole molecules, can give another size or the opposite sign.", "The reference was relaxed with its symmetry held, and is given with its own axes, origin and order of sites.", "The shifts of the crystal's sites run from the reference to the crystal, and are measured from the mean of the S atoms.", "Of six far references that were found, DFT was given only the two that a learned potential, PET-OMat, chose after relaxing each itself. No value here is the potential's.", "References were sought only in the crystal's primitive cell. An antipolar order that needs a larger cell wasn't tried, and could lie far lower, even below the crystal.", "Where a cation has a lone pair, as Pb, Bi and Sn can, r²SCAN can greatly overstate the polar distortion, as it did in PbTiO₃ and Sn₂P₂S₆.", "The values leave out spin–orbit coupling.", "The remaining notes are on the crystal's structure and ground state.", "The gap in r²SCAN is typically 20 to 30% too narrow, by our tests."], "caution": "Some of these results are doubtful; see the notes after them.", "values": {"spontaneous_polarisation_μC_per_cm2": null, "switching_barrier_upper_bound_meV_per_atom": 168, "polar_well_depth_upper_bound_meV_per_atom": 78.4, "ideal_switching_field_upper_bound_MV_per_cm": null, "polarisation_by_this_route_μC_per_cm2": 42.0, "its_components_along_the_axes_μC_per_cm2": {"c": -42.0}, "quanta_between_branches_μC_per_cm2": {"c": 21.8}, "shifts_along_the_polarisation_Å": {"Sn": -0.51, "B1": 0.69, "B2": 0.58, "S1": 0.08, "S2": 0.11, "S3": -0.07, "S4": -0.08}, "reference_band_gap_eV": 1.93, "reference_energy_above_the_crystal_meV_per_atom": 78.4, "reference_structure": {"space_group": "Pmmn", "origin_choice": 2, "cell": {"a": 7.064, "b": 12.89, "c": 5.452}, "sites": [["Sn", "2a", 0.25, 0.25, 0.0293], ["B", "4e", 0.25, 0.5046, 0.8138], ["B", "4e", 0.25, 0.6266, 0.3226], ["S", "2b", 0.25, 0.75, 0.1525], ["S", "4e", 0.25, 0.1209, 0.6766], ["S", "4e", 0.25, 0.5052, 0.1536], ["S", "4e", 0.25, 0.6289, 0.6547]]}}, "structure": {"cell": {"a": 13.354, "b": 5.501, "c": 5.324}, "sites": [["Sn", "2a", 0, 0.1231, 0], ["B", "4b", 0.1255, 0.6624, 0.2742], ["B", "4b", 0.2485, 0.1706, 0.2949], ["S", "2a", 0, 0.8109, 0.3895], ["S", "4b", 0.1277, 0.3321, 0.3823], ["S", "4b", 0.128, 0.7092, 0.9178], ["S", "4b", 0.2388, 0.8371, 0.4182]], "relaxed_in": "r²SCAN", "starting_structure": "a calculated one from the Alexandria database"}, "ground_state": {"method": "r²SCAN", "program": "dft", "energy_above_hull_meV_per_atom": 16, "magnetic_order": "none"}, "notes_on_the_results": {"notes": ["The polarisation is given as this route's and not as the crystal's, since the route breaks covalent bonds of B and S, and so doesn't show that a field could reverse the crystal.", "The path has a hump, 40% of the way from the crystal to the reference. It may be far smaller or absent on a better path, and another route could be easier. Without the hump, the barrier would be the reference's own height.", "No switching field is given, since the polarisation, as interpolated over 8 even steps, grows only slowly along part of the path, or falls there.", "The path has a gap at every point that was calculated.", "The search went on to far references, which take a large shear, or a shift of over 1.2 Å for some atom or 0.56 Å as a root mean square. Their paths' values are printed only for comparison, since a real crystal may well not switch by so long a route.", "A far one, in space group I4/mmm, lies 649 meV per atom above the crystal. Its unrelaxed path's barrier is 649 meV per atom, and it carries 42.0 μC/cm².", "A far one, in space group P2/c, lies 414 meV per atom above the crystal. It gives no polarisation, since on the way to it the gap closes, or falls under 0.15 eV, in r²SCAN (whose gaps are usually too narrow)."]}, "run_times": {"this_property": ["r²SCAN relaxation, 8 runs (24 atoms): from 10 s (18 k-points, 6 steps) to 33 s (24 k-points, 18 steps) on 16 vCPUs (AMD EPYC), summing to 2.3 min.", "r²SCAN single point with band energies, 4 runs (24 atoms): from 9 s (24 k-points, bands at 30 k-points) to 19 s (50 k-points, bands at 110 k-points) on 16 vCPUs (AMD EPYC), summing to 58 s.", "r²SCAN single point with band energies, 4 runs: from 7 s (12 atoms, 32 k-points, bands at 8 k-points) to 16 s (24 atoms, 24 k-points, bands at 8 k-points) on 4 vCPUs (AMD EPYC), summing to 44 s.", "r²SCAN single point with Berry-phase polarisation, 39 runs (24 atoms): from 10 s to 19 s (both of those: 147 k-points) on 16 vCPUs (AMD EPYC), summing to 9.5 min.", "The learned potential PET-OMat, screening of polarisation-switching paths (24 atoms, 6 paths): 67 s on 4 vCPUs (AMD EPYC).", "r²SCAN single point (24 atoms, 100 k-points): 11 s on 16 vCPUs (AMD EPYC).", "r²SCAN single point (12 atoms, 147 k-points): 10 s on 4 vCPUs (AMD EPYC).", "r²SCAN single point with Berry-phase polarisation, stopped by an error, 2 runs (24 atoms, 147 k-points): 41 to 42 s each on 16 vCPUs (AMD EPYC).", "Together these used 4.0 vCPU-hours."]}}